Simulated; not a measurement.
{"formula": "HgCr2S4", "space_group": "Fd-3m", "property": "the optical frequencies, with the atoms that move in each", "method": {"name": "lattice dynamics at Γ, starting from the crystal as relaxed in BLYP", "program": "our DFT code", "run_in": "BLYP", "as_run": ["Our DFT code calculated the vibrations at Γ by perturbation theory in BLYP, for the relaxed crystal, in its magnetic order."], "in_general": "The harmonic frequencies at the zone centre of the primitive cell are calculated in the ground state's own method and magnetic order, for a metal or an insulator. They leave out the longitudinal shift, anharmonicity and the rest of the zone, so they can't show that a crystal is stable. Against 15 or more crystals' measurements, r²SCAN's and HSE06's highest frequency was typically 2 or 3% off, more if soft. Our DFT code gives the force constants, or VASP the forces on displaced atoms, from which our own scripts take them. The scripts impose the crystal's symmetry and the acoustic sum rule, and find the modes.", "caveats": ["The ground state's runs didn't search the filling of the open d or f shell, so a state of lower energy, perhaps with a gap, may have been missed."]}, "notes": ["Our DFT code calculated the vibrations at Γ by perturbation theory in BLYP, for the relaxed crystal, in its magnetic order."], "values": {"lowest_optical_vibration_at_Γ_in_cm⁻¹": 59, "highest_vibration_at_Γ_without_the_longitudinal_shift_in_cm⁻¹": 342}, "structure": {"origin_choice": 2, "cell": {"a": 10.543}, "sites": [["Hg", "8a", 0.125, 0.125, 0.125], ["Cr", "16d", 0.5, 0.5, 0.5], ["S", "32e", 0.2672, 0.2672, 0.2672]], "relaxed_in": "BLYP", "starting_structure": "a calculated one from the Materials Project"}, "notes_on_the_results": {"notes": ["Optical vibrations at Γ in cm⁻¹, each with the element that has the largest share of its kinetic energy: 59 (×3, 98% Hg), 67 (×3, 48% Hg), 127 (×3, 58% Cr), 190 (×2, 91% Cr), 207 (×3, 100% S), 213 (×3, 65% Cr), 226 (×2, 100% S), 238 (×3, 99% S), 253 (×3, 58% S), 258 (×2, 91% S), 277 (×3, 52% S), 278 (92% Cr), 296 (×3, 99% S), 315 (×3, 63% S), 332 (92% S), 342 (100% S).", "Each element's frequency in cm⁻¹, if one of its atoms moved in every primitive cell, all in step, with the other atoms held, as a root mean square over sites and directions: Hg 70, Cr 219 and S 250. The root mean square of all the frequencies at Γ, with the three acoustic ones as zero, is 224 cm⁻¹."]}, "run_times": {"this_calculation": ["Our DFT code, BLYP DFPT Γ-point phonons with their ground state (14 atoms, 7×7×7 k-mesh, spin-polarised): 7.1 min on 16 vCPUs (AMD EPYC)."]}}